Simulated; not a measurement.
{"formula": "YSc2MgRh4", "space_group": "R-3m", "property": "electric field gradients and quadrupole couplings", "method": {"name": "r²SCAN", "program": "dft", "known_error": "In our tests on 74 crystals, 83 quadrupole couplings of various elements lay typically 10% from the measured ones, and within 25% four times in five, though small ones can be far off."}, "notes": ["The gradients are for atoms at rest. Vzz is the tensor's principal value of largest size. A coupling is the size of eQVzz/h, for the isotope's tabulated quadrupole moment Q (Stone, IAEA, INDC(NDS)-0833, 2021). A site's number counts its element's sites in the structure's order."], "caution": "Some of these results are doubtful; see the notes after them.", "values": {"sites": {"Y": {"Vzz_1e21_V_per_m2": 1.16, "asymmetry": 0.0}, "Sc": {"Vzz_1e21_V_per_m2": 0.54, "asymmetry": 0.0, "Vzz_axis": "along c (towards a neighbouring Rh)", "isotope": "45Sc", "quadrupole_coupling_size_MHz": 2.89, "highest_NQR_line_MHz": 0.62}, "Mg": {"Vzz_1e21_V_per_m2": -0.23, "asymmetry": 0.0, "isotope": "25Mg", "quadrupole_coupling_size_MHz": 1.12, "highest_NQR_line_MHz": 0.336}, "Rh1": {"Vzz_1e21_V_per_m2": 6.77, "asymmetry": 0.0}, "Rh2": {"Vzz_1e21_V_per_m2": -4.68, "asymmetry": 0.0}}}, "structure": {"cell": {"a": 4.569, "c": 22.461}, "sites": [["Y", "3a", 0, 0, 0], ["Sc", "6c", 0, 0, 0.2434], ["Mg", "3b", 0, 0, 0.5], ["Rh", "6c", 0, 0, 0.126], ["Rh", "6c", 0, 0, 0.3779]], "relaxed_in": "r²SCAN", "starting_structure": "a calculated one from the Alexandria database"}, "ground_state": {"method": "r²SCAN", "program": "dft", "energy_above_hull_meV_per_atom": 27, "magnetic_order": "none"}, "notes_on_the_results": {"notes": ["At Y, Mg, Rh1 and Rh2, a coarser mesh of k-points may change the gradient by up to a quarter, or by 0.04 × 10²¹ V/m² where it is small."]}, "run_times": {"this_property": ["r²SCAN single point with electric field gradients (8 atoms, 2,916 k-points): 11 s on 16 vCPUs (AMD EPYC).", "r²SCAN single point with electric field gradients (8 atoms, 1,372 k-points): 18 s on 4 vCPUs (AMD EPYC).", "Together these used 4.1 vCPU-minutes."]}}